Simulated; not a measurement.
{"material": "MgS₀.₃₁₂₅Te₀.₆₈₇₅/GaSb on GaSb(110)", "family": "junctions between semiconductors of different families", "design": {"substrate": "GaSb", "face": "110", "first": "MgS0.3125Te0.6875", "second": "GaSb"}, "junction": "MgS₀.₃₁₂₅Te₀.₆₈₇₅/GaSb on GaSb(110)", "substrate": "GaSb", "face": "110", "method": "VASP. Each layer is strained to the substrate's lattice and relaxed in r²SCAN+rVV10. Its band edges are HSE06's, plus the shift that spin–orbit coupling gives the valence edge in r²SCAN. A superlattice of the two, relaxed in r²SCAN, lines them up. An alloy's conduction edge is the centre of its lowest unfolded valley. Its valence edge comes from the centre of its cell's three top levels, split again by the standard three-band formula, with its parents' calculated splitting under this strain and the cell's own strength of spin–orbit coupling.", "check_against_measurements": {"summary": "Against 14 measured junctions between families, the barrier for holes missed by 0.38 eV on average and by up to 0.75. Ten have germanium or its tin alloy as one side, six of them from one laboratory, and all ten steps came out too large in size. Only two join a III–V to a II–VI, and both came out about 0.2 eV too small. The other two, with silicon and copper chloride, came out 0.6 eV too small, and silicon-rich layers were left out of these rules after that was seen. Ten were measured on (001), where the offset depends on the interface's make-up, and all were calculated on (110). Barriers for electrons missed by 0.34 on average, their changes were no better than predicting none, and the gaps weren't scored.", "properties": {"barrier for holes": {"bar": "missed, with values 0.38 eV off on average against a bar of 0.34, though its error in a change is 0.17 where predicting no change has 0.49", "least_change_taken_as_resolved": "0.65 eV"}}, "failed": {"barrier for electrons": "an error in a change of 0.34 eV, against a bar of 0.17 and 0.33 for predicting no change"}}, "limits": "The atoms are at rest and the interfaces abrupt. Each layer is taken as coherent and uniform, whether or not it could be grown so. This method's gaps are mostly too small, by up to about 0.3 eV in cubic III–V compounds, 0.5 in cubic II–VI ones and 0.9 in ZnO, so it can close a narrow gap that is really open. Real interfaces between families mix and dope each other, which is left out. Against the centre of the top levels in cells of 256 atoms, in r²SCAN without spin–orbit coupling, an alloy's valence edge was mostly within 0.04 eV, but up to 0.12 too low in alloys of very unlike anions, whose highest, partly localised level lay up to 0.18 above it. The small cell also mixes the valleys, so the conduction edge can lie 0.3 eV above the cell's lowest level, and is then uncertain by about 0.1.", "definition": "A barrier is the step in energy that a carrier meets in passing from the first layer into the second, as the mean of the superlattice's two interfaces. For electrons it is the second layer's conduction edge less the first's, and for holes the first layer's valence edge less the second's.", "barriers_eV": {"HSE06": {"electrons": -0.472, "holes": -1.627}, "HSE06 with spin–orbit coupling": {"electrons": -0.472, "holes": -1.669}}, "alignment_as_calculated": "of type I, with both carriers in the second layer, though its smaller barrier is near enough to zero for the method's error to change the type", "first_layer": {"material": "MgS0.3125Te0.6875", "cell": "one special quasirandom structure of 32 atoms", "unstrained_a_by_Vegards_law_A": 6.2, "mean_strain_in_plane_percent": -1.47, "strain_along_growth_axis_percent": 1.29, "mean_tensile_stress_in_plane_GPa": -0.8, "mean_bond_lengths_A": {"Mg–S": 2.494, "Mg–Te": 2.761}, "band_gap_eV": {"HSE06": 2.914, "HSE06 with spin–orbit coupling": 2.735}, "HSE06_valleys_above_conduction_edge_eV": {"Γ": [0.0], "X": [0.41, 0.41, 0.35], "Δ": [0.57, 0.57, 0.54], "L": [1.25, 1.26, 1.09, 1.11]}, "splitting_of_top_two_valence_bands_from_its_parents_under_this_strain_eV": 0.108, "small_cells_own_highest_level_above_the_valence_edge_eV": 0.014, "structure_before_relaxing": {"cell_A": [[8.639, 0.0, 0.0], [0.0, 12.218, 0.0], [0.0, 0.0, 8.846]], "symbols": ["Mg", "S", "Mg", "S", "Mg", "Te", "Mg", "Te", "Mg", "Te", "Mg", "Te", "Mg", "Te", "Mg", "Te", "Mg", "Te", "Mg", "S", "Mg", "Te", "Mg", "S", "Mg", "S", "Mg", "Te", "Mg", "Te", "Mg", "Te"], "positions_A": [[0.0, 0.0, 1.106], [0.0, 1.527, 3.317], [2.16, 3.054, 3.317], [2.16, 4.582, 1.106], [0.0, 0.0, 5.529], [0.0, 1.527, 7.74], [2.16, 3.054, 7.74], [2.16, 4.582, 5.529], [0.0, 6.109, 1.106], [0.0, 7.636, 3.317], [2.16, 9.164, 3.317], [2.16, 10.691, 1.106], [0.0, 6.109, 5.529], [0.0, 7.636, 7.74], [2.16, 9.164, 7.74], [2.16, 10.691, 5.529], [4.32, 0.0, 1.106], [4.32, 1.527, 3.317], [6.48, 3.054, 3.317], [6.48, 4.582, 1.106], [4.32, 0.0, 5.529], [4.32, 1.527, 7.74], [6.48, 3.054, 7.74], [6.48, 4.582, 5.529], [4.32, 6.109, 1.106], [4.32, 7.636, 3.317], [6.48, 9.164, 3.317], [6.48, 10.691, 1.106], [4.32, 6.109, 5.529], [4.32, 7.636, 7.74], [6.48, 9.164, 7.74], [6.48, 10.691, 5.529]]}, "structure_after_relaxing": {"cell_A": [[8.639, 0.0, 0.0], [0.0, 12.218, 0.0], [0.0, 0.0, 8.881]], "symbols": ["Mg", "S", "Mg", "S", "Mg", "Te", "Mg", "Te", "Mg", "Te", "Mg", "Te", "Mg", "Te", "Mg", "Te", "Mg", "Te", "Mg", "S", "Mg", "Te", "Mg", "S", "Mg", "S", "Mg", "Te", "Mg", "Te", "Mg", "Te"], "positions_A": [[-0.019, 0.207, 1.307], [-0.039, 1.7, 3.292], [1.999, 3.089, 3.137], [2.162, 4.597, 1.19], [-0.0, 0.263, 5.346], [-0.06, 1.678, 7.801], [2.147, 3.314, 7.966], [2.179, 4.539, 5.479], [-0.014, 5.805, 1.139], [-0.027, 7.496, 3.296], [2.361, 8.909, 3.344], [2.131, 10.658, 1.187], [-0.174, 5.928, 5.524], [0.002, 7.434, 7.804], [2.183, 9.126, 7.774], [2.13, 10.677, 5.486], [4.325, 0.073, 1.097], [4.361, 1.69, 3.296], [6.638, 3.249, 3.305], [6.469, 4.576, 1.182], [4.319, 0.11, 5.54], [4.348, 1.706, 7.786], [6.453, 3.474, 7.785], [6.466, 4.535, 5.476], [4.331, 5.911, 1.312], [4.351, 7.427, 3.304], [6.28, 8.962, 3.322], [6.503, 10.667, 1.18], [4.501, 6.031, 5.353], [4.355, 7.403, 7.801], [6.5, 9.142, 7.795], [6.511, 10.679, 5.496]]}}, "second_layer": {"material": "GaSb", "cell": "four atoms", "unstrained_a_by_Vegards_law_A": 6.109, "mean_strain_in_plane_percent": 0.0, "strain_along_growth_axis_percent": 0.0, "mean_tensile_stress_in_plane_GPa": -0.1, "mean_bond_lengths_A": {"Ga–Sb": 2.645}, "band_gap_eV": {"HSE06": 0.815, "HSE06 with spin–orbit coupling": 0.593}, "HSE06_valleys_above_conduction_edge_eV": {"Γ": [-0.0], "L": [0.19, 0.19, 0.19, 0.19], "Δ": [0.55, 0.55, 0.55], "X": [0.6, 0.6, 0.6]}, "r2SCAN_splitting_of_top_two_valence_bands_eV": 0.0, "structure_before_relaxing": {"cell_A": [[4.32, 0.0, 0.0], [0.0, 6.109, 0.0], [0.0, 0.0, 4.32]], "symbols": ["Ga", "Sb", "Ga", "Sb"], "positions_A": [[0.0, 0.0, 1.08], [0.0, 1.527, 3.24], [2.16, 3.054, 3.24], [2.16, 4.582, 1.08]]}, "structure_after_relaxing": {"cell_A": [[4.32, 0.0, 0.0], [0.0, 6.109, 0.0], [0.0, 0.0, 4.32]], "symbols": ["Ga", "Sb", "Ga", "Sb"], "positions_A": [[0.0, 0.0, 1.08], [0.0, 1.527, 3.24], [2.16, 3.054, 3.24], [2.16, 4.582, 1.08]]}}, "superlattice_before_relaxing": {"cell_A": [[8.639, 0.0, 0.0], [0.0, 12.218, 0.0], [0.0, 0.0, 35.042]], "symbols": ["Mg", "S", "Mg", "S", "Mg", "Te", "Mg", "Te", "Mg", "Te", "Mg", "Te", "Mg", "Te", "Mg", "Te", "Mg", "Te", "Mg", "S", "Mg", "Te", "Mg", "S", "Mg", "S", "Mg", "Te", "Mg", "Te", "Mg", "Te", "Mg", "S", "Mg", "S", "Mg", "Te", "Mg", "Te", "Mg", "Te", "Mg", "Te", "Mg", "Te", "Mg", "Te", "Mg", "Te", "Mg", "S", "Mg", "Te", "Mg", "S", "Mg", "S", "Mg", "Te", "Mg", "Te", "Mg", "Te", "Ga", "Sb", "Ga", "Sb", "Ga", "Sb", "Ga", "Sb", "Ga", "Sb", "Ga", "Sb", "Ga", "Sb", "Ga", "Sb", "Ga", "Sb", "Ga", "Sb", "Ga", "Sb", "Ga", "Sb", "Ga", "Sb", "Ga", "Sb", "Ga", "Sb", "Ga", "Sb", "Ga", "Sb", "Ga", "Sb", "Ga", "Sb", "Ga", "Sb", "Ga", "Sb", "Ga", "Sb", "Ga", "Sb", "Ga", "Sb", "Ga", "Sb", "Ga", "Sb", "Ga", "Sb", "Ga", "Sb", "Ga", "Sb", "Ga", "Sb", "Ga", "Sb", "Ga", "Sb"], "positions_A": [[8.621, 0.207, 1.307], [8.6, 1.7, 3.292], [1.999, 3.089, 3.137], [2.162, 4.597, 1.19], [8.639, 0.263, 5.346], [8.58, 1.678, 7.801], [2.147, 3.314, 7.966], [2.179, 4.539, 5.479], [8.625, 5.805, 1.139], [8.613, 7.496, 3.296], [2.361, 8.909, 3.344], [2.131, 10.658, 1.187], [8.466, 5.928, 5.524], [0.002, 7.434, 7.804], [2.183, 9.126, 7.774], [2.13, 10.677, 5.486], [4.325, 0.073, 1.097], [4.361, 1.69, 3.296], [6.638, 3.249, 3.305], [6.469, 4.576, 1.182], [4.319, 0.11, 5.54], [4.348, 1.706, 7.786], [6.453, 3.474, 7.785], [6.466, 4.535, 5.476], [4.331, 5.911, 1.312], [4.351, 7.427, 3.304], [6.28, 8.962, 3.322], [6.503, 10.667, 1.18], [4.501, 6.031, 5.353], [4.355, 7.403, 7.801], [6.5, 9.142, 7.795], [6.511, 10.679, 5.496], [8.621, 0.207, 10.189], [8.6, 1.7, 12.173], [1.999, 3.089, 12.019], [2.162, 4.597, 10.071], [8.639, 0.263, 14.227], [8.58, 1.678, 16.683], [2.147, 3.314, 16.848], [2.179, 4.539, 14.36], [8.625, 5.805, 10.02], [8.613, 7.496, 12.177], [2.361, 8.909, 12.226], [2.131, 10.658, 10.069], [8.466, 5.928, 14.406], [0.002, 7.434, 16.685], [2.183, 9.126, 16.655], [2.13, 10.677, 14.367], [4.325, 0.073, 9.979], [4.361, 1.69, 12.177], [6.638, 3.249, 12.186], [6.469, 4.576, 10.063], [4.319, 0.11, 14.422], [4.348, 1.706, 16.668], [6.453, 3.474, 16.666], [6.466, 4.535, 14.357], [4.331, 5.911, 10.193], [4.351, 7.427, 12.185], [6.28, 8.962, 12.204], [6.503, 10.667, 10.062], [4.501, 6.031, 14.235], [4.355, 7.403, 16.683], [6.5, 9.142, 16.676], [6.511, 10.679, 14.377], [0.0, -0.0, 18.843], [0.0, 1.527, 21.003], [2.16, 3.054, 21.003], [2.16, 4.582, 18.843], [0.0, -0.0, 23.162], [0.0, 1.527, 25.322], [2.16, 3.054, 25.322], [2.16, 4.582, 23.162], [0.0, -0.0, 27.482], [0.0, 1.527, 29.642], [2.16, 3.054, 29.642], [2.16, 4.582, 27.482], [0.0, -0.0, 31.802], [0.0, 1.527, 33.962], [2.16, 3.054, 33.962], [2.16, 4.582, 31.802], [0.0, 6.109, 18.843], [0.0, 7.636, 21.003], [2.16, 9.164, 21.003], [2.16, 10.691, 18.843], [0.0, 6.109, 23.162], [0.0, 7.636, 25.322], [2.16, 9.164, 25.322], [2.16, 10.691, 23.162], [0.0, 6.109, 27.482], [0.0, 7.636, 29.642], [2.16, 9.164, 29.642], [2.16, 10.691, 27.482], [0.0, 6.109, 31.802], [0.0, 7.636, 33.962], [2.16, 9.164, 33.962], [2.16, 10.691, 31.802], [4.32, -0.0, 18.843], [4.32, 1.527, 21.003], [6.48, 3.054, 21.003], [6.48, 4.582, 18.843], [4.32, -0.0, 23.162], [4.32, 1.527, 25.322], [6.48, 3.054, 25.322], [6.48, 4.582, 23.162], [4.32, -0.0, 27.482], [4.32, 1.527, 29.642], [6.48, 3.054, 29.642], [6.48, 4.582, 27.482], [4.32, -0.0, 31.802], [4.32, 1.527, 33.962], [6.48, 3.054, 33.962], [6.48, 4.582, 31.802], [4.32, 6.109, 18.843], [4.32, 7.636, 21.003], [6.48, 9.164, 21.003], [6.48, 10.691, 18.843], [4.32, 6.109, 23.162], [4.32, 7.636, 25.322], [6.48, 9.164, 25.322], [6.48, 10.691, 23.162], [4.32, 6.109, 27.482], [4.32, 7.636, 29.642], [6.48, 9.164, 29.642], [6.48, 10.691, 27.482], [4.32, 6.109, 31.802], [4.32, 7.636, 33.962], [6.48, 9.164, 33.962], [6.48, 10.691, 31.802]]}, "superlattice_after_relaxing": {"cell_A": [[8.639, 0.0, 0.0], [0.0, 12.218, 0.0], [0.0, 0.0, 35.042]], "symbols": ["Mg", "S", "Mg", "S", "Mg", "Te", "Mg", "Te", "Mg", "Te", "Mg", "Te", "Mg", "Te", "Mg", "Te", "Mg", "Te", "Mg", "S", "Mg", "Te", "Mg", "S", "Mg", "S", "Mg", "Te", "Mg", "Te", "Mg", "Te", "Mg", "S", "Mg", "S", "Mg", "Te", "Mg", "Te", "Mg", "Te", "Mg", "Te", "Mg", "Te", "Mg", "Te", "Mg", "Te", "Mg", "S", "Mg", "Te", "Mg", "S", "Mg", "S", "Mg", "Te", "Mg", "Te", "Mg", "Te", "Ga", "Sb", "Ga", "Sb", "Ga", "Sb", "Ga", "Sb", "Ga", "Sb", "Ga", "Sb", "Ga", "Sb", "Ga", "Sb", "Ga", "Sb", "Ga", "Sb", "Ga", "Sb", "Ga", "Sb", "Ga", "Sb", "Ga", "Sb", "Ga", "Sb", "Ga", "Sb", "Ga", "Sb", "Ga", "Sb", "Ga", "Sb", "Ga", "Sb", "Ga", "Sb", "Ga", "Sb", "Ga", "Sb", "Ga", "Sb", "Ga", "Sb", "Ga", "Sb", "Ga", "Sb", "Ga", "Sb", "Ga", "Sb", "Ga", "Sb", "Ga", "Sb", "Ga", "Sb"], "positions_A": [[8.621, 0.081, 1.379], [8.606, 1.585, 3.328], [1.998, 2.963, 3.051], [2.165, 4.461, 1.062], [8.65, 0.123, 5.335], [8.601, 1.537, 7.761], [2.168, 3.17, 7.894], [2.18, 4.4, 5.411], [8.628, 5.709, 0.98], [8.61, 7.304, 3.234], [2.356, 8.708, 3.311], [2.122, 10.514, 1.197], [8.468, 5.789, 5.49], [-0.015, 7.293, 7.766], [2.163, 8.969, 7.7], [2.132, 10.525, 5.417], [4.311, -0.061, 1.101], [4.359, 1.564, 3.295], [6.643, 3.114, 3.288], [6.478, 4.444, 1.141], [4.316, -0.036, 5.526], [4.362, 1.553, 7.771], [6.473, 3.311, 7.726], [6.47, 4.399, 5.448], [4.334, 5.809, 1.228], [4.359, 7.261, 3.285], [6.289, 8.783, 3.252], [6.502, 10.535, 1.131], [4.503, 5.883, 5.328], [4.348, 7.27, 7.754], [6.489, 9.005, 7.694], [6.514, 10.541, 5.401], [8.616, 0.057, 10.124], [8.606, 1.565, 12.086], [2.001, 2.953, 11.941], [2.167, 4.453, 9.995], [8.64, 0.067, 14.077], [8.581, 1.409, 16.552], [2.14, 3.042, 16.659], [2.172, 4.415, 14.276], [8.631, 5.662, 9.979], [8.618, 7.323, 12.16], [2.36, 8.738, 12.116], [2.13, 10.513, 9.987], [8.467, 5.827, 14.45], [-0.016, 7.459, 16.691], [2.172, 9.132, 16.606], [2.129, 10.519, 14.224], [4.332, -0.08, 9.965], [4.361, 1.551, 12.166], [6.646, 3.102, 12.093], [6.48, 4.429, 9.986], [4.316, -0.079, 14.388], [4.358, 1.442, 16.697], [6.469, 3.206, 16.402], [6.477, 4.421, 14.229], [4.34, 5.745, 10.122], [4.351, 7.263, 12.105], [6.286, 8.783, 12.091], [6.507, 10.514, 9.974], [4.498, 5.907, 14.18], [4.348, 7.428, 16.558], [6.478, 9.177, 16.641], [6.508, 10.521, 14.233], [-0.008, 0.065, 18.947], [0.004, 1.694, 21.035], [2.161, 3.227, 21.077], [2.156, 4.68, 18.893], [-0.0, 0.157, 23.207], [-0.002, 1.694, 25.374], [2.158, 3.223, 25.401], [2.158, 4.741, 23.238], [-0.001, 0.161, 27.539], [-0.002, 1.667, 29.723], [2.159, 3.193, 29.731], [2.158, 4.738, 27.573], [-0.002, 0.194, 31.932], [0.006, 1.685, 34.136], [2.158, 3.208, 34.008], [2.155, 4.764, 31.864], [-0.012, 6.149, 19.04], [-0.001, 7.819, 21.069], [2.155, 9.353, 21.045], [2.163, 10.795, 18.838], [-0.001, 6.264, 23.208], [-0.002, 7.787, 25.366], [2.159, 9.311, 25.385], [2.16, 10.845, 23.228], [-0.001, 6.267, 27.524], [-0.003, 7.822, 29.656], [2.158, 9.35, 29.716], [2.16, 10.853, 27.538], [-0.003, 6.284, 31.783], [0.0, 7.645, 34.003], [2.155, 9.151, 33.913], [2.161, 10.867, 31.899], [4.326, 0.062, 19.02], [4.315, 1.7, 21.076], [6.479, 3.213, 21.032], [6.485, 4.65, 18.821], [4.318, 0.155, 23.222], [4.319, 1.698, 25.37], [6.478, 3.227, 25.386], [6.479, 4.737, 23.204], [4.319, 0.159, 27.513], [4.319, 1.671, 29.677], [6.477, 3.196, 29.739], [6.479, 4.737, 27.569], [4.32, 0.2, 31.864], [4.312, 1.701, 34.034], [6.479, 3.194, 34.051], [6.481, 4.757, 31.892], [4.334, 6.149, 18.973], [4.317, 7.818, 21.028], [6.479, 9.341, 21.075], [6.475, 10.79, 18.885], [4.319, 6.268, 23.187], [4.32, 7.782, 25.367], [6.478, 9.312, 25.39], [6.478, 10.849, 23.239], [4.319, 6.27, 27.546], [4.32, 7.817, 29.699], [6.478, 9.352, 29.708], [6.477, 10.854, 27.537], [4.319, 6.283, 31.85], [4.315, 7.641, 34.099], [6.479, 9.137, 33.884], [6.476, 10.866, 31.887]]}, "run_times": ["r²SCAN+rVV10 relaxation of a strained layer in VASP, 2 runs (4 to 32 atoms): 118 to 8,361 s each on 16 vCPUs (AMD EPYC, Intel Xeon).", "r²SCAN and HSE06 levels of a strained layer in VASP, 2 runs (4 to 32 atoms): 167 to 1,451 s each on 16 vCPUs (AMD EPYC, Intel Xeon).", "r²SCAN levels of a strained layer, without and with spin–orbit coupling, in VASP, 2 runs (4 to 32 atoms): 142 to 707 s each on 16 vCPUs (AMD EPYC).", "r²SCAN relaxation of the superlattice in VASP, 2 runs (128 atoms): 1,695 to 4,450 s each on 60 vCPUs (Intel Xeon)."]}